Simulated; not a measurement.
{"formula": "K5Y2Si4O13F", "space_group": "P2_1/m", "property": "electric field gradients and quadrupole couplings", "method": {"name": "r²SCAN", "program": "dft", "known_error": "In our tests on 74 crystals, 83 quadrupole couplings of various elements lay typically 10% from the measured ones, and within 25% four times in five, though small ones can be far off."}, "notes": ["The gradients are for atoms at rest. Vzz is the tensor's principal value of largest size. A coupling is the size of eQVzz/h, for the isotope's tabulated quadrupole moment Q (Stone, IAEA, INDC(NDS)-0833, 2021). A site's number counts its element's sites in the structure's order.", "The remaining notes are on the crystal's structure and ground state.", "The gap in r²SCAN is typically 20 to 30% too narrow, by our tests."], "caution": "Some of these results are doubtful; see the notes after them.", "structure": {"cell": {"a": 7.145, "b": 5.779, "c": 17.972, "beta": 92.45}, "sites": [["K", "2e", 0.0246, 0.25, 0.2502], ["K", "2e", 0.2932, 0.25, 0.6838], ["K", "2e", 0.2984, 0.25, 0.4949], ["K", "2e", 0.6284, 0.25, 0.8049], ["K", "2e", 0.7687, 0.25, 0.0107], ["Y", "2e", 0.0944, 0.25, 0.8691], ["Y", "2e", 0.8303, 0.25, 0.6099], ["Si", "2e", 0.2129, 0.25, 0.0766], ["Si", "2e", 0.4615, 0.25, 0.3261], ["Si", "2e", 0.5836, 0.25, 0.168], ["Si", "2e", 0.8362, 0.25, 0.4166], ["O", "2e", 0.1806, 0.25, 0.9865], ["O", "2e", 0.431, 0.25, 0.2343], ["O", "2e", 0.446, 0.25, 0.0917], ["O", "2e", 0.6891, 0.25, 0.3413], ["O", "2e", 0.7195, 0.25, 0.4921], ["O", "4f", 0.0441, 0.5161, 0.5929], ["O", "4f", 0.1268, 0.0179, 0.1126], ["O", "4f", 0.2931, 0.5173, 0.8283], ["O", "4f", 0.3739, 0.0146, 0.3558], ["F", "2e", 0.9592, 0.25, 0.742]], "relaxed_in": "r²SCAN", "starting_structure": "a calculated one from the Materials Project"}, "values": {"sites": {"K1": {"Vzz_1e21_V_per_m2": -0.73, "asymmetry": 0.28, "Vzz_axis": "at 89° to its shortest bond (to F)", "isotope": "39K", "quadrupole_coupling_size_MHz": 1.06, "highest_NQR_line_MHz": 0.536}, "K2": {"Vzz_1e21_V_per_m2": 2.0, "asymmetry": 0.06, "Vzz_axis": "at 79° to its shortest bond (to F)", "isotope": "39K", "quadrupole_coupling_size_MHz": 2.91, "highest_NQR_line_MHz": 1.46}, "K3": {"Vzz_1e21_V_per_m2": 2.22, "asymmetry": 0.28, "Vzz_axis": "at 87° to its shortest bond (to O)", "isotope": "39K", "quadrupole_coupling_size_MHz": 3.23, "highest_NQR_line_MHz": 1.64}, "K4": {"Vzz_1e21_V_per_m2": 2.17, "asymmetry": 0.4, "Vzz_axis": "at 67° to its shortest bond (to F)", "isotope": "39K", "quadrupole_coupling_size_MHz": 3.17, "highest_NQR_line_MHz": 1.62}, "K5": {"Vzz_1e21_V_per_m2": 2.79, "asymmetry": 0.2, "Vzz_axis": "at 79° to its shortest bond (to O)", "isotope": "39K", "quadrupole_coupling_size_MHz": 4.06, "highest_NQR_line_MHz": 2.05}, "Y1": {"Vzz_1e21_V_per_m2": 6.88, "asymmetry": 0.26}, "Y2": {"Vzz_1e21_V_per_m2": 11.5, "asymmetry": 0.05}, "Si1": {"Vzz_1e21_V_per_m2": 2.61, "asymmetry": 0.17}, "Si2": {"Vzz_1e21_V_per_m2": -3.26, "asymmetry": 0.74}, "Si3": {"Vzz_1e21_V_per_m2": 2.87, "asymmetry": 0.82}, "Si4": {"Vzz_1e21_V_per_m2": 3.58, "asymmetry": 0.13}, "O1": {"Vzz_1e21_V_per_m2": 4.47, "asymmetry": 0.06, "isotope": "17O", "quadrupole_coupling_size_MHz": 2.77, "highest_NQR_line_MHz": 0.83}, "O2": {"Vzz_1e21_V_per_m2": 7.11, "asymmetry": 0.37, "isotope": "17O", "quadrupole_coupling_size_MHz": 4.4, "highest_NQR_line_MHz": 1.29}, "O3": {"Vzz_1e21_V_per_m2": 7.94, "asymmetry": 0.25, "isotope": "17O", "quadrupole_coupling_size_MHz": 4.91, "highest_NQR_line_MHz": 1.46}, "O4": {"Vzz_1e21_V_per_m2": 7.27, "asymmetry": 0.41, "isotope": "17O", "quadrupole_coupling_size_MHz": 4.5, "highest_NQR_line_MHz": 1.31}, "O5": {"Vzz_1e21_V_per_m2": 4.32, "asymmetry": 0.22, "isotope": "17O", "quadrupole_coupling_size_MHz": 2.67, "highest_NQR_line_MHz": 0.794}, "O6": {"Vzz_1e21_V_per_m2": 4.0, "asymmetry": 0.14, "isotope": "17O", "quadrupole_coupling_size_MHz": 2.48, "highest_NQR_line_MHz": 0.74}, "O7": {"Vzz_1e21_V_per_m2": 4.57, "asymmetry": 0.13, "isotope": "17O", "quadrupole_coupling_size_MHz": 2.83, "highest_NQR_line_MHz": 0.846}, "O8": {"Vzz_1e21_V_per_m2": 4.35, "asymmetry": 0.28, "isotope": "17O", "quadrupole_coupling_size_MHz": 2.69, "highest_NQR_line_MHz": 0.796}, "O9": {"Vzz_1e21_V_per_m2": 3.77, "asymmetry": 0.16, "isotope": "17O", "quadrupole_coupling_size_MHz": 2.33, "highest_NQR_line_MHz": 0.696}, "F": {"Vzz_1e21_V_per_m2": 3.57, "asymmetry": 0.15}}}, "ground_state": {"method": "r²SCAN", "program": "dft", "energy_above_hull_meV_per_atom": 0, "magnetic_order": "none"}, "notes_on_the_results": {"notes": ["Where the asymmetry is near 1, Vzz's sign and axis say little."]}, "run_times": {"this_property": ["r²SCAN single point with electric field gradients (50 atoms, 60 k-points): 25 s on 16 vCPUs (AMD EPYC)."]}}